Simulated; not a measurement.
{"property": "how strain changes a point defect's energies", "host": "fcc Au", "formula": "Au", "defect": "Ag on a site of Au", "symbol": "Ag_Au", "method": "Plane-wave PAW DFT, in a supercell of 108 sites with 6×6×6 k-points, Methfessel–Paxton smearing of 0.2 eV and the defect's own symmetry, at 0 K and without vibrations, dispersion or spin–orbit coupling. It started on that site and was rattled and relaxed, and no other site was searched. PBEsol relaxed the atoms to 0.005 eV/Å without strain, and to 0.01 at each strain of the series. r²SCAN and RPBE each moved the atoms again, without strain. Each method has its own lattice and elastic constants, and its cutoff's middle is 390 eV in PBEsol, 450 eV in r²SCAN and 390 eV in RPBE. Each relaxed cell was searched for lower electronic states of that symmetry. A strained one starts from the unstrained structure and magnetic order, so another form may come lower under strain. Dipoles come from the stress less the perfect supercell's, averaged over the defect's own symmetry.", "known_error": "On about 4×4×4 k-points the main method (PBEsol, or RPBE in Fe, Co and Ni) missed 63 measured volumes of solutes and vacancies in elemental metals by just over 25% of their mean size on average, with every clear sign right, which narrowly fails a mark that was set beforehand. It was worst in iron and for both vacancies that were checked, whose contractions came out about twice the measured ones. No compound was checked. The series' departures from straight lines depend on the k-mesh, and are unsure.", "definitions": "Strain and stress are positive in tension. The conventional cell's a lies along x and its b in the plane of x and y, and tensors are listed as xx, yy, zz, yz, xz and xy. The elastic dipole is minus the formation energy's slope in the strain, with the atoms' chemical potentials fixed. The relaxation volume is that energy's slope in the pressure, where 1 Å³ is 6.24 meV/GPa. It's the crystal's change of volume at a fixed number of sites. An atom's listed neighbours are only its nearest, and may leave out bonds that are over about a tenth longer. Under biaxial strain the crystal is a film on the named plane with a free face, and under uniaxial stress a bar along the named direction with free sides, both by linear elasticity.", "notes": [], "host_crystal": {"space_group": "Fm-3m", "a_b_c_Å": {"PBEsol": [4.083, 4.083, 4.083], "r²SCAN": [4.124, 4.124, 4.124], "RPBE": [4.198, 4.198, 4.198]}, "volume_per_atom_Å3": {"PBEsol": 17.01, "r²SCAN": 17.54, "RPBE": 18.5}, "bulk_modulus_GPa": {"PBEsol": 175, "r²SCAN": 154, "RPBE": 121}, "elastic_constants_in_PBEsol_GPa": {"C11": 193, "C12": 166, "C44": 34}}, "structure_in_PBEsol": {"point_group_within_0.04_Å": "m-3m", "in_words": "One Ag has 12 Au at 2.88 Å, and lies on a site of Au, which in the perfect crystal has 12 neighbours at a mean 2.89 Å.", "nearest_atoms_Å": ["Ag 0.00 0.00 0.00", "Au 2.04 2.04 0.00", "Au 2.04 0.00 2.04", "Au 2.04 0.00 -2.04", "Au -2.04 2.04 0.00", "Au -2.04 -2.04 0.00", "Au 0.00 -2.04 -2.04", "Au -2.04 0.00 2.04", "Au 0.00 2.04 2.04", "Au 0.00 -2.04 2.04", "Au 2.04 -2.04 0.00", "Au -2.04 0.00 -2.04", "Au 0.00 2.04 -2.04"]}, "Bader_charges_and_volumes_in_PBEsol": "Ag +0.25 e and 14.9 Å³", "elastic_dipole_eV": {"PBEsol": [-0.5, -0.5, -0.5, 0.0, 0.0, 0.0], "r²SCAN": [-0.3, -0.3, -0.3, 0.0, 0.0, 0.0], "RPBE": [0.0, 0.0, 0.0, 0.0, 0.0, 0.0]}, "relaxation_volume_Å3": {"PBEsol": -0.5, "r²SCAN": -0.3, "RPBE": 0.0}, "slopes_of_the_formation_energy": {"meV_per_%_of_biaxial_strain": {"(1 1 1)": {"PBEsol": 3, "r²SCAN": 2, "RPBE": 0}}, "meV_per_%_of_strain_under_uniaxial_stress": {"[1 0 0]": {"PBEsol": 0, "r²SCAN": 0, "RPBE": 0}}}, "agreement_of_the_methods": "Each of the defect's volumes and slopes has 3 methods. All are close to zero in every method.", "series_in_PBEsol": {"hydrostatic_pressure": {"volume_change_%": [-1.5, 0.0, 1.5], "pressure_GPa": [2.75, 0.0, -2.5], "defect": {"change_in_formation_energy_meV": [-9, 0, 7], "mean_distance_from_Ag_to_its_12_nearest_Au_Å": [2.867, 2.881, 2.896]}}, "biaxial_strain_on_(1 1 1)": {"strain_%": [-2.0, -1.0, 0.0, 1.0, 2.0], "stress_GPa": [-4.1, -1.83, 0.0, 1.45, 2.59], "volume_change_per_unit_strain": 0.62, "defect": {"change_in_formation_energy_meV": [-4, -3, 0, 4, 10], "mean_distance_from_Ag_to_its_12_nearest_Au_Å": [2.869, 2.875, 2.881, 2.887, 2.894]}}, "uniaxial_stress_along_[1 0 0]": {"strain_%": [-1.0, 0.0, 1.0], "stress_GPa": [-0.35, 0.0, 0.42], "volume_change_per_unit_strain": 0.07, "defect": {"change_in_formation_energy_meV": [0, 0, 0], "mean_distance_from_Ag_to_its_12_nearest_Au_Å": [2.881, 2.881, 2.882]}}}, "run_times": ["PBEsol relaxation, in the DFT code (108 atoms): 32 s on 32 vCPUs (AMD EPYC).", "PBEsol relaxation and search for lower states of the perfect supercell, in the DFT code (108 atoms): 96 s on 32 vCPUs (Intel Xeon).", "PBEsol relaxation and search for lower states, in the DFT code (108 atoms): 193 s on 32 vCPUs (AMD EPYC 9755).", "PBEsol relaxations and searches for lower states under strain of the perfect supercell, in the DFT code, 3 runs (108 atoms): 174 to 736 s each on 32 vCPUs (AMD EPYC).", "PBEsol relaxations and searches for lower states under strain, in the DFT code, 3 runs (108 atoms): 352 to 2,759 s each on 32 vCPUs (AMD EPYC, AMD EPYC 9755, Intel Xeon).", "r²SCAN relaxation and search for lower states of the perfect supercell, in the DFT code (108 atoms): 199 s on 32 vCPUs (AMD EPYC).", "r²SCAN relaxation and search for lower states, in the DFT code (108 atoms): 315 s on 32 vCPUs (Intel Xeon).", "RPBE relaxation and search for lower states of the perfect supercell, in the DFT code (108 atoms): 80 s on 32 vCPUs (AMD EPYC).", "RPBE relaxation and search for lower states, in the DFT code (108 atoms): 182 s on 32 vCPUs (AMD EPYC 9755)."]}